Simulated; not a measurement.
{"formula": "CaAgBi", "space_group": "P6_3mc", "property": "surface energy and work function", "of": {"face": "(1 0 -1 0)", "termination": "half a plane of Ca, with AgBi at 1.39 Å beneath it as cut"}, "method": {"name": "r²SCAN+rVV10 on a slab", "program": "dft", "known_error": "In our r²SCAN tests, work functions were 0.2 eV too low on average and up to 0.7 (37 faces of 16 crystals), and five elements' mean surface energies within 21% of measurement; compounds' are untested."}, "notes": ["The surface stress is rough: in our test on one face of a metal, it went from 0.8 to 1.9 N/m with the mesh and the thickness.", "The cut leaves half of one plane on each side, and a face that ends in a whole plane can have very different values.", "The cut breaks 16.0 Ca–Ag (3.13 to 3.72 Å), 16.0 Ca–Bi (3.25 to 3.55 Å), 5.3 Ag–Bi (2.90 Å) and 5.3 Ca–Ca (3.88 Å) bonds per nm², for the two new faces together.", "The slab is bare and stoichiometric. A learned potential (PET-OMat) chose its cut and starting positions, from which r²SCAN+rVV10 relaxed it. A reconstruction may have been missed, and no other thickness was tried.", "The values leave out spin–orbit coupling."], "caution": "The crystal's structure or ground state is in some doubt; see the notes after the results.", "values": {"surface_energy_J_per_m2": 0.94, "work_function_eV": 2.36, "tensile_surface_stress_averaged_over_directions_N_per_m": -0.7, "outer_atoms_move_out_from_slab_middle_A": {"Ca": -0.52}}, "structure": {"cell": {"a": 4.826, "c": 7.761}, "sites": [["Ca", "2a", 0, 0, 0], ["Ag", "2b", "1/3", "2/3", 0.1828], ["Bi", "2b", "1/3", "2/3", 0.7842]], "relaxed_in": "r²SCAN+rVV10", "starting_structure": "a calculated one from the Materials Project", "slab": {"atoms": 24, "thickness_A": 16.7, "surface_cell": {"a": 4.83, "b": 7.76, "gamma": 90.0}}}, "ground_state": {"method": "r²SCAN+rVV10", "program": "dft", "energy_above_hull_meV_per_atom": 0, "magnetic_order": "none"}, "notes_on_the_results": {"notes": ["Another cut of this face gives 1.01 J/m².", "The remaining notes are on the crystal's structure and ground state.", "In r²SCAN+rVV10, a gap as narrow as this crystal's is often half the real one, or less."]}, "run_times": {"this_property": ["The learned potential PET-OMat, first guess at the structure, which DFT may not use (6 atoms): 13 s on 4 vCPUs (AMD EPYC).", "The learned potential PET-OMat, screening and relaxations of candidate slabs, 3 runs (at most 128 atoms): from 44 s (1 face) to 4.2 min (12 faces) on 16 vCPUs (AMD EPYC), summing to 5.8 min.", "r²SCAN+rVV10 relaxation in a fixed cell, 6 runs (cell with vacuum): from 12 s (12 atoms, 64 k-points, 4 steps) to 3.5 min (24 atoms, 40 k-points, 5 steps) on 16 vCPUs, summing to 12 min.", "r²SCAN+rVV10 single point, 8 runs: from 13 s (12 atoms, 144 k-points, cell with vacuum) to 5.7 min (60 atoms, 30 k-points, cell with vacuum) on 16 vCPUs (AMD EPYC), summing to 13 min.", "r²SCAN+rVV10 single point, 3 runs (6 atoms): from 20 s (1,296 k-points) to 2.4 min (1,380 k-points) on 4 vCPUs (AMD EPYC), summing to 4.1 min.", "Together these used 8.6 vCPU-hours.", "These runs were for 6 cuts of its faces together."]}}